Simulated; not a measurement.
{"formula": "Bi5Se5S2", "space_group": "C2/m", "property": "orbital make-up of the electronic states", "method": {"name": "r²SCAN+rVV10, with Löwdin's projections of the states", "program": "our DFT code", "known_error": "In our tests on 61 crystals, our DFT code and VASP agreed within 0.05 eV on a centre and 1 point on a share nine times in ten, but another choice of orbitals often changes a share by 10 to 60% of itself, and typically moves a centre by 0.1 eV, or by 0.3 for an early metal's d and 0.7 for a metal's p."}, "notes": ["Our DFT code projects the states on free atoms' orbitals, made orthogonal by Löwdin's method, and our own script averages over energy, so counts and shares are approximate.", "A shell's centre is the mean energy of the middle 80% of its filled states, over all its element's atoms, and its marks are the means around their 10% and 90% points. Its count includes its share of the bonds, so a formally empty shell has one too.", "Energies are from the Fermi level, and states are counted down to −17 eV. A shell may have gaps between its marks, so its centre is a mean and needn't be a level. Weight in a distant band can pull a mark far out, and the centre too.", "Densities of states are of both spins, and are converged to about 5%, except beside narrow peaks and in dips. Those at the Fermi level are averaged over about 0.1 eV, so beside a steep edge they take in its tail.", "The rest of the states lies in shells that aren't named, such as most elements' outer s, or in no orbital, as between the atoms.", "These states are calculated without spin–orbit coupling, which would split Bi 6p and Se 4p."], "structure": {"cell": {"a": 13.542, "b": 4.266, "c": 12.147, "beta": 106.92}, "sites": [["Bi", "2a", 0, 0, 0], ["Bi", "4i", 0.12, 0, 0.4311], ["Bi", "4i", 0.3255, 0, 0.1794], ["Se", "2d", 0, 0.5, 0.5], ["Se", "4i", 0.2697, 0, 0.65], ["Se", "4i", 0.3407, 0, 0.9518], ["S", "4i", 0.0425, 0, 0.7879]], "relaxed_in": "r²SCAN+rVV10", "starting_structure": "a calculated one from the Alexandria database"}, "values": {"filled_shells": {"Bi 6s": {"electrons_per_atom": 2.0, "centre_eV": -11.49, "lower_mark_eV": -14.8, "upper_mark_eV": -5.2}, "Bi 6p": {"electrons_per_atom": 2.3, "centre_eV": null, "lower_mark_eV": null, "upper_mark_eV": -2.1}, "Se 4p": {"electrons_per_atom": 4.6, "centre_eV": -3.47, "lower_mark_eV": -6.3, "upper_mark_eV": -1.9}, "S 3p": {"electrons_per_atom": 4.6, "centre_eV": -3.99, "lower_mark_eV": -6.8, "upper_mark_eV": -2.2}}, "states_at_the_fermi_level_per_eV_per_atom": 0.3, "mean_states_per_eV_per_atom_in_ranges_from_the_fermi_level": {"−1.5 to 0 eV": 0.066, "−0.3 to 0 eV": 0.21, "0 to 0.3 eV": 0.38, "0 to 1.5 eV": 0.55}, "shares_at_the_fermi_level_percent": {"Bi 6p": 72, "Se 4p": 11, "S 3p": 4, "Bi 6s": 1, "the rest": 12}, "states_at_the_fermi_level_per_eV_per_atom_of_its_element": {"Bi 6s": 0.006, "Bi 6p": 0.52, "Se 4p": 0.076, "S 3p": 0.081}}, "ground_state": {"method": "r²SCAN+rVV10", "program": "our DFT code", "energy_above_hull_meV_per_atom": 62, "magnetic_order": "none"}, "notes_on_the_results": {"notes": ["Part of Bi 6p lies far down, among the s bands, which pull its lower mark down to −12.0 eV, and can pull its centre too, which comes out at −5.03 eV, so neither is given as a value.", "Within 1.5 eV of the Fermi level the density of states, per eV and atom and averaged over about 0.1 eV, is highest (0.72) at +1.05 eV. Unaveraged, it is under 0.002, as in a gap or a very light band, from about −1.39 to −0.64 eV."]}, "run_times": {"this_property": ["Our DFT code, r²SCAN+rVV10 single point with density of states (12 atoms, 243 k-points, 1,536-point k-mesh for the density of states): 80 s on 16 vCPUs (AMD EPYC)."]}}